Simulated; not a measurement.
{"formula": "ScVMn4", "space_group": "R3m", "property": "plasma frequency and Fermi velocity", "method": {"name": "r²SCAN", "program": "The DFT code and BoltzTraP2 26.3.1", "known_error": "In our tests on 28 metals, its plasma frequencies missed the measured ones by 13% in the median and were mostly too high, most of all in the magnets Fe and FeSn, at 1.7 and 2.6 times the measured."}, "notes": ["BoltzTraP2 interpolated the bands from 231 irreducible k-points. The sums over the Fermi surface are at 300 K, without spin–orbit coupling. The plasma frequency is Drude's, unscreened. All electrons are taken to have one mean free path λ, which isn't calculated. Correlations that make electrons heavier are left out.", "These are the figures of the magnetic order that is given, and can change much with that order.", "The remaining notes are on the crystal's structure and ground state.", "r²SCAN can give a metal moments that are too large, or that the real one lacks, and can choose the wrong order.", "r²SCAN's large moments on Mn made several metals' volumes over 5% too large in our tests."], "caution": "The crystal's structure or ground state is in some doubt; see the notes after the results.", "structure": {"cell": {"a": 5.2, "c": 11.874}, "sites": [["Sc", "3a", 0, 0, 0], ["V", "3a", 0, 0, 0.2499], ["Mn", "3a", 0, 0, 0.6288], ["Mn", "9b", 0.1674, 0.8326, 0.4625]], "relaxed_in": "r²SCAN", "starting_structure": "a calculated one from the Alexandria database"}, "values": {"plasma_frequency_eV": 3.02, "rms_fermi_velocity_1e5_m_per_s": 2.77, "resistivity_times_mean_free_path_1e-16_ohm_m2": 16.9, "lowest_plasma_frequency_eV": 2.99, "highest_plasma_frequency_eV": 3.08, "resistivity_times_mean_free_path_along_best_axis_1e-16_ohm_m2": 15.7, "resistivity_times_mean_free_path_along_worst_axis_1e-16_ohm_m2": 17.6, "spin_polarisation_of_current_percent": 66}, "ground_state": {"method": "r²SCAN", "program": "dft", "energy_above_hull_meV_per_atom": 119, "magnetic_order": "ferrimagnetic"}, "notes_on_the_results": {"notes": ["The plasma frequency is 2.99 eV in the ab plane and 3.08 along c, with a root mean square of 3.02.", "The resistivity times λ is 17.6 × 10⁻¹⁶ Ω m² in the ab plane and 15.7 along c, with a harmonic mean of 16.9.", "The mean plasma frequency is 2.76 eV for the majority spin and 1.24 eV for the minority spin, which add in squares. In these sums the two spins have 0.49 and 0.21 states per eV and atom, with root-mean-square velocities of 3.04 and 2.06 × 10⁵ m/s. With one relaxation time, the current's spin polarisation is 66%, in favour of the majority spin.", "The remaining notes are on the crystal's structure and ground state.", "The crystal's relaxation began in space group F-43m with 6 atoms in the primitive cell, and didn't keep that symmetry.", "Against the structure on which the magnetic orders were first compared, the lowest one's relaxation strains the crystal by up to 4.8%."]}, "run_times": {"this_property": ["r²SCAN single point with band energies, 3 runs (6 atoms, 10×10×10 k-mesh, spin-polarised): from 20 s (bands at 100 k-points) to 40 s (bands at 320 k-points) on 16 vCPUs (Intel Xeon), summing to 86 s.", "BoltzTraP2, band interpolation and Boltzmann transport, 2 runs (6 atoms, 10 bands): 5 s (100 irreducible k-points) and 5 s (231 irreducible k-points) on 4 vCPUs (AMD EPYC).", "Together these used 24 vCPU-minutes."]}}